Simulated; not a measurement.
{"material": "amorphous SiO₂/largely crystalline HfO₂ with an oxide layer of 75% Ta and 25% Cs", "family": "dipole layers between amorphous silica and largely crystalline hafnia", "design": {"dopant": "Ta", "codopant": "Cs", "share": 25}, "added_cations_1e14_per_cm2": {"Cs": 1.81, "Ta": 5.44}, "method": "Learned potentials made this structure. NEP89 quenched the two films, and PET-MAD relaxed them, and then, with every mass set to 25 u, melted the middle of the stack at 5000 K, held it at 3200 K for 4.5 ps, cooled it to 1400 K in 9 ps and then to 100 K, and relaxed it. r²SCAN at 500 eV (PAW, Γ point, dipole correction) then relaxed it for up to 12 steps, towards 0.12 eV/Å. Atoms tagged 0 stayed where the potentials put them, and those tagged 2 moved as one body. The undoped stacks' and crystalline oxides' values were calculated beforehand in the DFT code, with the same PAW files. A threshold shift is the vacuum step of a blank, which is the same stack with a layer of HfO₂, less this stack's.", "check_against_measurements": "This method missed its check: for six elements, differences between mean shifts were 0.32 V off, where 0.25 was allowed and predicting no change gives 0.44. That supports a large change's direction, and not its size. The other quantities are unchecked. No measured shift was compared for Cs.", "limits": "There is no silicon channel, gate metal or fixed charge, and the layer was put at the interface by hand. The potentials have no explicit long-range electrostatics. PET-MAD's energies favour large dipoles more than r²SCAN's do, so it probably exaggerates differences between layers. The slab's free faces can set its gap. The melt's height is fixed by an assumed volume for each oxide, which the added thickness mostly repeats.", "note": "This is one small glass. Its step scatters from glass to glass by 0.6 to 1.2 V, depending on the layer, so only the mean of many is a prediction. A state's shares are as the DFT code divides it among the atoms, and another division would give other shares.", "zero_of_the_shifts": "The blank only adds HfO₂ to HfO₂, which should shift nothing, yet its vacuum step lies 0.26 ± 0.05 V from that of the stack with no layer, for an unknown cause. So the zero of these shifts is unsure by about that much, and those from the blank were mostly more negative than the measured ones.", "threshold_shift_of_all_cells_V": {"mean": -0.837, "standard_error": 0.093, "cells": 128, "mean_from_the_stack_with_no_layer": -0.572}, "r2SCAN": {"vacuum_step_hafnia_less_silica_eV": -0.96, "slab_gap_eV": 2.752, "highest_filled_state_shares": {"O": 0.91, "Si": 0.07, "Hf": 0.0, "Cs": 0.02, "Ta": 0.0}, "lowest_empty_state_shares": {"O": 0.34, "Si": 0.01, "Hf": 0.09, "Cs": 0.0, "Ta": 0.57}, "threshold_shift_V": -0.7, "largest_force_left_eV_per_angstrom": 0.562, "dopants": {"Cs": {"effective_coordination_number": 6.71, "oxygen_bond_angstrom": 3.174, "share_of_its_oxygens_on_Si": 0.73, "share_of_its_oxygens_on_Hf": 0.2}, "Ta": {"effective_coordination_number": 5.34, "oxygen_bond_angstrom": 1.958, "share_of_its_oxygens_on_Si": 0.19, "share_of_its_oxygens_on_Hf": 0.63}}, "Si_O_Si_bridges": 45, "oxygens_on_one_Si": 6, "O_O_bonds": 0}, "structure_from_the_learned_potentials": {"cell_angstrom": [10.5, 10.5, 30.0], "elements": "O O O O O O Si O O O O Si O Si O O O O O O Si Si O O O Si O O Si Si O O Si O O O Si Si O O O Si O Si O Si O O O O O Si Si Si O O Si Si O Si O Si O Si O O O Si O O O Si O Hf Hf O O Hf O Hf Hf O O Hf O O Hf O O O O O Hf Hf Hf O O O O O O Hf O Hf O O O Hf O Hf O Hf Hf Hf O O Hf O O O O O O Hf O O O O O O O O Hf O O O Hf Hf O O Hf Hf O O O O O O Cs O O Ta O Ta Ta O O Ta Ta O O Ta O O O O Cs O", "tags": "011100101001001010101011100101000010110010110100011001110010010011011101122211221122222221111111222122221222111221111121211112221121122121222111111111111111111111111111", "positions_angstrom": [[5.513, 0.102, 5.568], [9.876, 0.758, 10.048], [10.106, 6.472, 12.077], [5.865, 6.833, 10.51], [1.048, 9.253, 6.332], [4.401, 6.578, 8.456], [4.335, 3.648, 9.694], [0.268, 1.223, 5.527], [5.732, 1.275, 12.706], [9.171, 1.807, 7.513], [7.974, 6.078, 5.399], [5.119, 1.016, 11.212], [6.774, 4.021, 6.377], [9.333, 6.546, 8.141], [0.901, 0.659, 12.437], [2.059, 8.61, 8.646], [9.905, 9.02, 11.384], [5.366, 3.629, 8.459], [9.317, 6.831, 9.726], [2.837, 3.448, 9.019], [5.067, 7.702, 9.415], [8.251, 4.642, 6.178], [4.327, 4.865, 10.754], [7.756, 7.656, 11.908], [3.282, 5.748, 15.815], [6.03, 10.327, 8.582], [4.247, 4.987, 6.414], [6.104, 0.193, 10.181], [10.263, 1.562, 8.666], [2.411, 8.598, 10.187], [8.074, 7.434, 7.586], [4.642, 2.486, 6.16], [9.298, 1.867, 5.893], [9.106, 3.44, 5.456], [3.579, 8.382, 14.604], [2.879, 0.58, 6.067], [4.834, 1.873, 13.964], [1.113, 6.082, 11.684], [4.71, 0.629, 8.042], [7.489, 8.835, 5.472], [3.61, 0.492, 11.486], [4.408, 0.924, 6.452], [1.856, 7.381, 11.066], [2.412, 1.332, 12.249], [7.22, 0.104, 7.529], [6.18, 4.679, 14.209], [5.75, 8.758, 8.345], [9.016, 5.047, 7.567], [2.831, 7.26, 6.511], [2.025, 2.64, 11.354], [1.661, 9.963, 10.507], [1.318, 0.357, 6.448], [1.547, 7.996, 7.238], [1.576, 3.493, 10.053], [1.839, 5.565, 13.016], [1.124, 4.953, 10.527], [7.268, 7.373, 6.153], [4.265, 6.544, 6.834], [4.245, 6.611, 12.749], [5.257, 3.793, 6.846], [1.049, 0.831, 7.984], [5.2, 5.911, 11.679], [5.643, 7.14, 6.192], [7.098, 10.354, 5.917], [4.955, 2.468, 10.579], [4.014, 8.582, 10.283], [0.276, 7.023, 7.521], [0.243, 10.345, 11.13], [6.303, 5.126, 12.625], [0.263, 2.989, 9.25], [8.124, 0.929, 5.255], [9.141, 7.544, 11.255], [4.438, 7.866, 19.951], [0.415, 1.91, 24.314], [0.416, 7.165, 24.312], [5.668, 3.063, 24.736], [2.015, 1.879, 20.799], [5.456, 3.684, 19.16], [9.169, 8.314, 24.737], [9.166, 9.75, 23.208], [0.374, 0.667, 20.476], [9.188, 9.734, 21.048], [2.16, 8.312, 24.738], [7.415, 7.166, 24.317], [7.415, 0.661, 22.728], [3.915, 0.66, 22.726], [2.166, 4.499, 23.216], [5.666, 8.314, 24.745], [9.166, 5.872, 24.686], [5.449, 4.744, 20.864], [9.892, 2.591, 16.23], [6.209, 0.437, 18.455], [9.138, 8.73, 19.155], [2.272, 8.746, 16.056], [7.446, 0.467, 20.365], [6.02, 7.092, 17.917], [7.419, 3.387, 22.921], [3.916, 5.912, 22.73], [0.419, 5.903, 22.733], [6.858, 2.487, 19.982], [0.417, 3.378, 22.923], [3.915, 7.163, 24.317], [5.663, 0.623, 24.682], [2.164, 9.748, 23.207], [8.932, 0.268, 18.651], [0.416, 8.627, 22.914], [2.168, 5.87, 24.687], [5.667, 4.503, 23.211], [1.303, 7.411, 14.958], [3.763, 0.767, 20.614], [6.012, 9.284, 16.653], [5.665, 9.751, 23.213], [9.169, 4.501, 23.215], [8.677, 3.498, 20.073], [7.628, 4.137, 14.728], [9.035, 5.025, 21.199], [1.943, 3.283, 19.264], [5.6, 10.428, 21.058], [2.164, 3.06, 24.744], [8.429, 0.179, 15.982], [3.916, 3.386, 22.926], [9.138, 1.708, 20.823], [2.336, 4.608, 20.984], [3.882, 6.083, 20.628], [3.909, 5.225, 18.719], [9.164, 0.62, 24.681], [3.916, 8.634, 22.928], [0.415, 0.654, 22.729], [0.605, 9.546, 19.166], [8.479, 4.324, 18.28], [7.414, 5.913, 22.733], [9.315, 7.978, 17.314], [2.434, 8.569, 19.27], [9.166, 3.062, 24.741], [5.664, 5.872, 24.685], [5.768, 5.895, 15.21], [7.416, 1.917, 24.31], [0.471, 5.601, 20.645], [7.415, 8.634, 22.926], [2.164, 0.618, 24.679], [3.915, 1.913, 24.312], [10.17, 0.774, 17.069], [2.264, 9.88, 21.033], [9.878, 6.807, 19.43], [3.216, 1.714, 13.636], [0.836, 1.712, 18.534], [5.362, 1.088, 15.279], [3.789, 10.134, 18.928], [8.109, 7.859, 14.643], [1.426, 7.641, 17.607], [0.18, 3.627, 20.131], [8.514, 3.79, 16.424], [5.1, 3.458, 14.206], [10.464, 6.428, 17.557], [2.928, 6.635, 14.196], [5.802, 4.393, 17.32], [3.751, 8.136, 17.482], [6.718, 0.598, 16.563], [5.45, 8.972, 18.466], [1.14, 10.345, 16.197], [1.084, 5.087, 18.438], [4.864, 5.98, 16.999], [9.657, 5.412, 16.191], [3.936, 2.456, 19.302], [1.999, 7.051, 20.485], [7.274, 2.399, 16.934], [8.352, 3.84, 10.978], [7.165, 8.895, 19.499]]}, "structure_after_r2SCAN": {"cell_angstrom": [10.5, 10.5, 30.0], "elements": "O O O O O O Si O O O O Si O Si O O O O O O Si Si O O O Si O O Si Si O O Si O O O Si Si O O O Si O Si O Si O O O O O Si Si Si O O Si Si O Si O Si O Si O O O Si O O O Si O Hf Hf O O Hf O Hf Hf O O Hf O O Hf O O O O O Hf Hf Hf O O O O O O Hf O Hf O O O Hf O Hf O Hf Hf Hf O O Hf O O O O O O Hf O O O O O O O O Hf O O O Hf Hf O O Hf Hf O O O O O O Cs O O Ta O Ta Ta O O Ta Ta O O Ta O O O O Cs O", "tags": "011100101001001010101011100101000010110010110100011001110010010011011101122211221122222221111111222122221222111221111121211112221121122121222111111111111111111111111111", "positions_angstrom": [[5.513, 0.102, 5.568], [9.824, 0.719, 10.007], [10.257, 6.41, 12.064], [5.929, 6.897, 10.447], [1.048, 9.253, 6.332], [4.401, 6.578, 8.456], [4.336, 3.684, 9.692], [0.268, 1.223, 5.527], [5.548, 1.174, 12.758], [9.171, 1.807, 7.513], [7.974, 6.078, 5.399], [5.036, 1.055, 11.194], [6.774, 4.021, 6.377], [9.333, 6.546, 8.141], [0.764, 0.627, 12.393], [2.059, 8.61, 8.646], [9.763, 8.969, 11.361], [5.366, 3.629, 8.459], [9.335, 6.794, 9.728], [2.837, 3.448, 9.019], [5.053, 7.723, 9.391], [8.251, 4.642, 6.178], [4.289, 4.972, 10.671], [7.828, 7.261, 12.02], [2.892, 5.842, 15.765], [6.03, 10.327, 8.582], [4.247, 4.987, 6.414], [6.052, 0.232, 10.186], [10.263, 1.562, 8.666], [2.419, 8.618, 10.179], [8.074, 7.434, 7.586], [4.642, 2.486, 6.16], [9.298, 1.867, 5.893], [9.106, 3.44, 5.456], [3.497, 8.425, 14.691], [2.879, 0.58, 6.067], [4.604, 1.872, 13.933], [1.248, 6.046, 11.625], [4.71, 0.629, 8.042], [7.489, 8.835, 5.472], [3.497, 0.568, 11.356], [4.408, 0.924, 6.452], [1.928, 7.384, 11.048], [2.272, 1.301, 12.188], [7.22, 0.104, 7.529], [5.841, 4.613, 14.073], [5.75, 8.758, 8.345], [9.016, 5.047, 7.567], [2.831, 7.26, 6.511], [1.905, 2.658, 11.363], [1.568, 9.915, 10.519], [1.318, 0.357, 6.448], [1.547, 7.996, 7.238], [1.56, 3.498, 10.018], [2.082, 5.454, 12.852], [1.168, 4.986, 10.415], [7.268, 7.373, 6.153], [4.265, 6.544, 6.834], [4.324, 6.857, 12.61], [5.257, 3.793, 6.846], [1.049, 0.831, 7.984], [5.201, 5.99, 11.582], [5.643, 7.14, 6.192], [7.098, 10.354, 5.917], [4.958, 2.564, 10.668], [4.024, 8.632, 10.259], [0.276, 7.023, 7.521], [0.13, 10.273, 11.102], [6.174, 5.093, 12.56], [0.232, 2.985, 9.26], [8.124, 0.929, 5.255], [9.182, 7.398, 11.292], [3.662, 8.031, 19.748], [-0.403, 2.021, 24.095], [-0.402, 7.275, 24.093], [4.85, 3.174, 24.517], [1.221, 1.998, 20.652], [4.682, 3.762, 19.176], [8.352, 8.425, 24.518], [8.349, 9.86, 22.99], [-0.358, 0.758, 20.28], [8.427, 9.86, 20.775], [1.343, 8.423, 24.52], [6.597, 7.277, 24.098], [6.597, 0.771, 22.509], [3.097, 0.771, 22.507], [1.348, 4.61, 22.997], [4.848, 8.425, 24.526], [8.348, 5.983, 24.467], [4.619, 4.889, 20.789], [9.697, 2.62, 15.896], [5.455, 0.706, 18.47], [8.308, 8.779, 18.871], [1.761, 8.739, 15.743], [6.658, 0.582, 20.236], [5.288, 7.308, 17.719], [6.601, 3.497, 22.702], [3.098, 6.022, 22.512], [-0.399, 6.014, 22.514], [6.15, 2.704, 19.956], [-0.401, 3.488, 22.704], [3.097, 7.273, 24.098], [4.845, 0.733, 24.464], [1.347, 9.858, 22.988], [7.987, 0.177, 18.125], [-0.402, 8.738, 22.695], [1.35, 5.981, 24.468], [4.849, 4.614, 22.992], [1.246, 7.458, 14.339], [2.954, 0.888, 20.436], [5.592, 9.575, 16.669], [4.847, 9.862, 22.994], [8.352, 4.612, 22.996], [7.991, 3.583, 19.543], [7.205, 3.918, 14.652], [8.195, 4.996, 20.874], [1.188, 3.41, 19.094], [4.785, 10.513, 20.883], [1.346, 3.17, 24.525], [7.977, 0.447, 15.689], [3.098, 3.496, 22.707], [8.408, 1.789, 20.344], [1.568, 4.753, 20.788], [3.089, 6.264, 20.439], [3.327, 5.365, 18.54], [8.347, 0.73, 24.462], [3.099, 8.745, 22.709], [-0.403, 0.764, 22.51], [-0.226, 9.746, 18.76], [8.358, 4.811, 17.884], [6.597, 6.024, 22.514], [8.496, 7.882, 17.068], [1.63, 8.705, 18.958], [8.348, 3.173, 24.522], [4.846, 5.983, 24.466], [5.33, 5.797, 15.058], [6.598, 2.027, 24.091], [-0.322, 5.714, 20.431], [6.597, 8.745, 22.707], [1.346, 0.728, 24.46], [3.097, 2.023, 24.093], [9.683, 0.763, 16.847], [1.425, 9.976, 20.781], [9.22, 7.017, 19.264], [3.016, 1.548, 13.631], [0.084, 1.824, 18.364], [5.189, 1.432, 15.371], [3.004, 10.321, 18.759], [6.94, 8.43, 14.311], [0.679, 7.696, 17.226], [-0.555, 3.736, 19.937], [8.356, 3.829, 16.172], [4.69, 3.49, 13.913], [9.724, 6.426, 17.312], [2.989, 6.7, 14.062], [5.408, 4.392, 17.41], [3.011, 8.454, 17.33], [6.448, 0.79, 16.697], [4.688, 9.217, 18.358], [0.621, 10.343, 15.93], [0.475, 5.217, 18.293], [4.428, 5.918, 16.928], [9.37, 5.459, 15.742], [3.145, 2.567, 19.176], [1.238, 7.187, 20.201], [7.354, 2.56, 17.322], [8.765, 3.735, 11.86], [6.372, 9.012, 19.399]]}, "run_times": ["melt and quench of 2 cells with the learned potential PET-MAD, 64 runs (168 atoms): 2,110 to 6,771 s each on 4 vCPUs (AMD EPYC, Intel Xeon).", "r²SCAN relaxation, 128 runs (168 atoms): 144 to 1,174 s each on 16 vCPUs (AMD EPYC, Intel Xeon).", "HSE06 single point, 4 runs (168 atoms): 467 to 1,101 s each on 16 vCPUs (AMD EPYC)."]}